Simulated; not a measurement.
{"formula": "PrPt", "space_group": "Pnma", "property": "Bader charges", "method": {"name": "r²SCAN, with Bader's analysis of the density", "program": "our DFT code", "known_error": "In our tests on ten compounds of lanthanides with 4f in the core, our DFT code's charge on the lanthanide was 0.03 to 0.08 e higher than VASP's, and no other element's differed by more."}, "notes": ["A Bader charge is not an oxidation state: in a salt it's usually smaller, and in an alloy it also counts how the atoms share the space.", "Our own script averages the atoms' charges, and gives any maximum of the density on a bond between two like atoms of a non-metal or metalloid to those atoms.", "Electrons between the atoms, as in an electride, count as an atom's unless the density has a maximum there.", "The values leave out spin–orbit coupling.", "The remaining notes are on the crystal's structure and ground state.", "Pr is calculated as trivalent, with its 4f electrons held in the core, so their moment and levels are left out. Its PAW file is pslibrary's, regenerated with an added f projector that was set by agreement with VASP.", "The ground state's values with spin–orbit coupling are our DFT code's without it, plus the changes that VASP finds in r²SCAN, since our DFT code can't add it with our PAW files that hold 4f electrons in the core."], "values": {"mean_charges_e": {"Pr": 1.54, "Pt": -1.54}, "mean_basin_volumes_Å3": {"Pr": 20.6, "Pt": 28.6}}, "structure": {"cell": {"a": 7.441, "b": 4.602, "c": 5.754}, "sites": [["Pr", "4c", 0.1828, 0.25, 0.1389], ["Pt", "4c", 0.0444, 0.25, 0.652]], "relaxed_in": "r²SCAN", "starting_structure": "a calculated one from the Materials Project"}, "ground_state": {"method": "r²SCAN", "program": "our DFT code", "energy_above_hull_meV_per_atom": 0, "magnetic_order_without_4f_moments": "none"}, "run_times": {"this_property": ["Our DFT code, r²SCAN single point with Bader charges (8 atoms, 480 k-points): 46 s on 4 vCPUs (AMD EPYC)."]}}